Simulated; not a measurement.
{"formula": "LaPdBi", "space_group": "F-43m", "property": "Raman spectrum", "method": {"name": "harmonic modes at Γ, from force constants by displacements in r²SCAN+rVV10, and Born charges and Raman tensors by perturbation theory in r²SCAN, with Placzek's formula for a powder's areas at 532 nm and 300 K, off resonance", "program": "The DFT code, with our own scripts for the modes, their symmetries and their areas", "known_error": "In our tests on 40 insulators, half of 110 measured Raman lines were met within 1.4%, and nine in ten within 7%; the line of largest area was the one that is measured strongest in 8 of 10 crystals (whose spectra we took from memory), and no efficiency was set against a measured one."}, "notes": ["Strongest means of largest area. Widths aren't calculated, and a narrow line may stand taller.", "Only a few kinds of bond are examined in naming a mode's motion, so it may also stretch others.", "The vibrations are calculated without spin–orbit coupling, which can shift them with such heavy atoms.", "Stability away from Γ wasn't calculated.", "The remaining notes are on the crystal's structure and ground state.", "The ground state's two gaps alone don't show whether spin–orbit coupling has inverted the bands.", "Without spin–orbit coupling, the gap in r²SCAN+rVV10 of a compound of Pb, Bi or Po can be far wider than the real one, as it is in PbTe and Bi₂Te₃.", "With spin–orbit coupling a gap in r²SCAN+rVV10 is usually too narrow, unless the bands are inverted, so it needn't be nearer the real one than the gap without."], "caution": "Some of these results are doubtful; see the notes after them.", "structure": {"cell": {"a": 6.888}, "sites": [["La", "4a", 0, 0, 0], ["Pd", "4c", 0.25, 0.25, 0.25], ["Bi", "4b", 0.5, 0.5, 0.5]], "relaxed_in": "r²SCAN+rVV10", "starting_structure": "a calculated one from the Materials Project"}, "values": {"lines_allowed_by_symmetry": 2, "strongest_line_cm-1": 103, "strongest_line_percent_of_area": 98, "strongest_line_efficiency_1e-9_per_cm_per_sr": 56000, "total_efficiency_1e-9_per_cm_per_sr": 57000, "lines": [{"frequency_cm-1": 103, "symmetry": "T2", "area_percent_of_strongest": 100, "kinetic_energy_and_motion": "Pd 65%, Bi 35%; stretches Pd–Bi"}, {"frequency_cm-1": 130, "symmetry": "T2", "area_percent_of_strongest": 2, "kinetic_energy_and_motion": "La 69%, Bi 19%"}], "optical_modes_by_where_symmetry_allows_them": {"Raman and infrared": "2T2"}, "mean_electronic_permittivity": 19.02}, "ground_state": {"method": "r²SCAN+rVV10", "program": "dft", "energy_above_hull_meV_per_atom": 0, "magnetic_order": "none"}, "notes_on_the_results": {"notes": ["With a least direct gap of only 0.71 eV in r²SCAN+rVV10, the Raman strengths are rough, and in our test a gap of 1.2 eV gave ZnO the wrong strongest line. They grow fast as a gap narrows, so any error in the gap shows in them, and a laser of 2.33 eV that is near the real gap, or above it, gives other strengths, by resonance.", "Polar modes are given at their transverse frequencies, with only the Raman area that is scattered within about 15 cm⁻¹ of those. Their longitudinal and oblique waves scatter at other frequencies, up to 138 cm⁻¹, and are left out of the lines, the total and the shares."]}, "run_times": {"this_property": ["r²SCAN+rVV10 finite-difference Γ-point phonons with their ground state (3 atoms, 8×8×8 k-mesh): 30 s on 4 vCPUs (AMD EPYC).", "r²SCAN DFPT permittivity and Born charges with their ground state (3 atoms, 8×8×8 k-mesh, 12×12×12 k-mesh for the density and further k-points of its own for the field's response): 72 s on 4 vCPUs (AMD EPYC).", "r²SCAN DFPT Raman tensors and χ⁽²⁾ with their ground state (3 atoms, 5×5×5 k-mesh, 11×11×11 k-mesh for the density and further k-points of its own for the field's response): 69 s on 16 vCPUs (AMD EPYC).", "Together these used 25 vCPU-minutes."]}}